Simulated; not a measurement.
{"formula": "SrWO4", "space_group": "I4_1/a", "property": "point defect", "of": {"defect": "Li on Sr's site"}, "method": {"name": "HSE06 supercell at one k-point, with the atoms held where r²SCAN left them after a search in PBEsol, and corrected for its size", "program": "VASP 6.6.1, with our DFT code for the band gap and the permittivities, and pydefect 0.10.1 for the correction", "known_error": "Only two deep acceptors' levels were checked, which were 0.06 and 0.13 eV deeper than measured; it binds localised holes less deeply than our study in r²SCAN, by up to 2 eV in the widest gaps."}, "notes": ["Charges from +1 to −1 were calculated, in a supercell of 60 atoms whose images lie 10.5 Å apart. There, at one k-point, VASP relaxed eight defect structures with PBEsol, and then, with r²SCAN, the best at each charge that the defect held. A relaxation stops, often at its first step in the second functional, once it is predicted to gain under 4 meV more in the first or 8 meV in the second, and that gain is counted. One that runs out of steps may have up to 50 meV left. The size correction (after Kumagai and Oba) uses a static permittivity of 7.6 to 9.2 by axis.", "In such a compound of W, HSE06's gap may be too wide as well as too narrow, and the levels' depths err with it.", "The remaining notes are on the crystal's structure and ground state.", "In a wide-gap oxide of Ti, V, Nb, Ta, Mo or W, the gap in r²SCAN is typically 0 to 15% below the measured edge of absorption, by our tests."], "caution": "Some of these results are doubtful; see the notes after them.", "values": {"host_band_gap_eV": 6.05, "stable_charges": [1, -1], "transition_levels": [{"charges": "+1/-1", "above_valence_band_eV": 1.03, "below_conduction_band_eV": 5.01}]}, "structure": {"origin_choice": 2, "cell": {"a": 5.431, "c": 11.936}, "sites": [["Sr", "4a", 0, 0.25, 0.125], ["W", "4b", 0, 0.25, 0.625], ["O", "16f", 0.1411, 0.015, 0.7076]], "relaxed_in": "r²SCAN", "starting_structure": "a calculated one from the Materials Project"}, "ground_state": {"method": "r²SCAN", "program": "our DFT code", "energy_above_hull_meV_per_atom": 0, "magnetic_order": "none"}, "notes_on_the_results": {"notes": ["VASP then ran HSE06 on three of the defect's structures and on the perfect cell, with the atoms held. Those are the states that were stable in r²SCAN or might become so, and the hybrid hasn't tested any other charge. The valence-band top is the perfect cell's highest level, moved by r²SCAN's step from its k-point to the true top, and the gap of 6.0 eV is HSE06's by our DFT code. These values leave out spin–orbit coupling, which narrows the ground state's gap by 0.05 eV.", "As the Fermi level rises through the gap, the defect's charge goes from +1 to −1. (+1/−1) lies 1.03 eV above the valence-band top and 5.01 eV below the conduction-band bottom. It takes more than one electron at once (negative U), and there the charge 0 lies 0.28 eV higher.", "Counting from the valence-band top, the study from r²SCAN's energies, in the same gap, has (+1/0) unsettled at 0.74 eV; (0/−1) at 1.12 eV.", "At a charge of −1, it has 4 O at 1.99 to 2.78 Å, where Sr had 8 O at 2.58 to 2.62 Å, and lies 0.8 Å off the site. At a charge of +1, it has 4 O at 2.00 to 2.69 Å, where Sr had 8 O at 2.58 to 2.62 Å, and lies 0.8 Å off the site, and one O atom has moved 1.1 Å off its site.", "At a charge of +1, HSE06 leaves a force of 1.0 eV/Å, net of any in the perfect cell, on an atom, so that state might gain up to some tenths of an eV by relaxing. The study in r²SCAN traps a hole 1.12 eV from the valence-band top, at a charge of 0. Methods can differ by half an eV or more on such a carrier, even on one structure.", "Places off the site weren't searched at a charge of −1, and so small an ion may lie lower at one. This Li has no valence electron left to give once the defect's charge is −1, so at +1 the further holes are on the host's atoms, some of which may have formed a new bond. Only the nearest neighbours are listed, so longer bonds may be left out."]}, "run_times": {"this_property": ["Our DFT code, r²SCAN single point (12 atoms, 75 k-points): 4 s on 4 vCPUs (AMD EPYC).", "Our DFT code, HSE06 single point with band energies (12 atoms, 32 k-points, bands at 1 k-point): 25 s on 16 vCPUs (AMD EPYC).", "Our DFT code, r²SCAN single point with band energies (12 atoms, 128 k-points, bands at 4 k-points): 10 s on 4 vCPUs (Intel Xeon).", "Our DFT code, r²SCAN DFPT Γ-point phonons, permittivity and Born charges with their ground state (12 atoms, 75 k-points): 3.2 min on 16 vCPUs (AMD EPYC).", "pydefect, finite-size charge corrections, 18 runs: 2 to 3 s each on 4 vCPUs (AMD EPYC), summing to 42 s.", "Its runs, timed or not, include those on the perfect crystal, and the semilocal search for the defect's structures."]}}